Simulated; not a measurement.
{"defect": "a dangling bond on Si, backed by three Si (a model of the Pb1 centre)", "passivant": "F", "place": "1.1 Å into the Si from interface 2, Si(001) under Si₄O₅N₂", "stack": "Si₄O₅N₂ on Si(001)", "series": ["one dangling bond's passivants (at H122, a dangling bond on Si, backed by three Si (a model of the Pb1 centre)) in a stack of Si₄O₅N₂ on Si(001), by the passivant", "F on the dangling bonds in a stack of Si₄O₅N₂ on Si(001)"], "model": "The clean cell has 236 atoms and is 11.5 × 11.5 Å in the plane. It repeats 18 Å of Si and 11 Å of amorphous Si₄O₅N₂, with no vacuum. In the plane the Si has r²SCAN's lattice constant (a = 5.444 Å). The film is one small, fully bonded network of about 2.4 g/cm³, which stands in for the glass. The channel's atoms with one, two and three bonds to O or N number 4, 4 and 1 at interface 1, and 4, 5 and 3 at interface 2. The cell is one of 48 networks that were annealed by switching bonds under a model of springs, with six H atoms on chosen sorts of site. The learned potential PET-MAD relaxed the lowest, and r²SCAN chose among eight for a low energy, a clean gap, a small field in the channel and a usual density. The cell was aged until 47 anneals and pushes with PET-MAD proposed nothing that r²SCAN put 0.01 eV lower. r²SCAN then relaxed its atoms and its period. A real interface has many local structures, and this is only one.", "method": "Plane-wave PAW DFT in our DFT code, with waves that fade out about a cutoff of 510 eV and end at 561, the one k-point (¼, ¼, ¼) and 0.01 eV of Gaussian smearing. The meta-GGA r²SCAN and the screened hybrid HSE06 each relaxed all the atoms, at a fixed lattice. The learned potential PET-MAD, which knows no charge, relaxed 11 starts of the bare defect and 40 with the passivant, and proposed their forms. Rough neutral single points, and then the relaxed states' orbitals, suggested which charges could be stable with the Fermi level between about -1.6 and 2.7 eV on HSE06's scale below. No charge past ±4 was tried, nor past ±2 in a cell that differs from the clean one only by an O atom or an added H. r²SCAN relaxed the likeliest forms, and any that were built by rule, with the charge +1, 0 or −1 when bare and 0 with the passivant. In each charge that the passivated one held, it also relaxed any new form among the lowest two that another learned potential found from those forms and 32 or more distortions. For the passivated defect that search had two rounds, whose starts and forms are counted together, repeats included. The second had more and other distortions, and handed up to twice as many forms to r²SCAN. HSE06 relaxed the lowest of them, and further starts. Each charge's lowest state was then solved again with a free spin and a search for lower electronic states. A charge counts only if it stays at the defect, and its periodic images are removed by this study's own solution of Komsa and Pasquarello's model for layered dielectrics. The single points are only of the charges that HSE06 holds. So small a cell can't show a shallow level. A layer's band edges are calculated apart, in the same functional on a k-mesh, and lined up by the potential at its inner atoms. They are the bulk material's, and lack a thin layer's confinement, though a monolayer's are those of the lone sheet. A crystal's have r²SCAN's shift from spin–orbit coupling, which nothing else has, and a glass's lie in the tails of its bands. No energy has vibrations or temperature.", "known_errors": "Against 10 measured activation energies of H₂'s reaction with dangling bonds and of the H's loss, with zero-point terms, HSE06 was 0.35 eV off on average (16% of their size). That missed our marks, but beat predicting no change between like cases. The others' mean misses were: HISS 0.36 eV (17%), r²SCAN 0.39 eV (18%). At the Si and Ge of a channel, its barriers counted from H₂ in the gas were on average 0.33 eV too low (21%), and its energies to free an H atom 0.48 eV too high (18%). Some of the measured barriers count from H₂ dissolved in the oxide, which could move that first error by 0.1 eV (6%) either way. Those are all in Si, SiGe, SiC or SiO₂, and no other material's, passivant's or step's energy was checked. r²SCAN's anharmonic X–H stretches were on average 2.6% from 12 measured ones, some of them on free surfaces. That failed our check, as it did no better between like cases than predicting no change. Against 10 measured levels of dangling bonds at Si and SiC under SiO₂, HSE06 was 0.58 eV off on average (28% of the gap). That failed our check, as it did no better between like cases than predicting no change. On Si its +1/0 levels were on average 0.31 eV too low (28%), and its 0/−1 levels 0.13 eV too high (12%). On SiC those of a C adatom over a second-layer C, which may not be the measured centre, were 2.01 eV too high (62%). Against 46 measured levels of main-group defects in bulk crystals, placed in the middle of such stacks' channels, HSE06 gave a value for 43, and was 0.13 eV off on average (7% of the gap). That missed our marks, but beat predicting no change between like cases. Against 24 measured levels of transition metals placed likewise, HSE06 was 0.18 eV off on average (13% of the gap). That passed our check. Against 9 measured levels in insulators, which are less surely assigned, HSE06 gave a value for 7, and was 0.54 eV off on average (8% of the insulator's calculated gap), mostly too low. That missed our marks, but beat predicting no change between like cases. Against 36 measured valence offsets at insulators, HSE06 was 0.73 eV off on average (36% of their size), mostly too low. That missed our marks, but beat predicting no change between like cases. HSE06's isotropic hyperfine couplings were a median of 22% from 9 measured ones. That missed our marks, but beat predicting no change between like cases. A 4×4 k-mesh moved r²SCAN's formation energies of seven defects by up to 0.03 eV (about 1%) in a stack on Si that is 12 Å wide, and a Si vacancy's by 0.18 eV (about 5%) in one of 11 Å. The search for forms had one round unless the method says two, and it can miss a lower one, above all in a glass. After one round, a harder search put some charge over 0.1 eV lower in r²SCAN in 18 of 70 random defects, by 0.55 eV on average (19% of those formation energies) and up to 1.3. After two, a third round did so in 8 of 50 others, by 0.47 eV on average (23% of those formation energies) and up to 1.0. A state with fewer than two unpaired electrons had our DFT code's light search for lower electronic states, and its standard one lowered none of 180 such states. In 139 defects, VASP's r²SCAN levels on the same structures differed by 0.02 eV on average (0.8% of the first layer's HSE06 gap). In 73 cases drawn at random, a wider search from another seed found a passivated form over 0.1 eV lower in r²SCAN for 21, by up to 3.44 eV (74% of its binding energy). In 69 cases, VASP's r²SCAN binding energy on the same structures differed by 0.03 eV on average (0.5%).", "notes": ["The stack was built round an H atom at this site, so a larger passivant may have less room than one that was there as the insulator grew.", "In each charge the search preferred forms in which the passivant stays as a cap on that atom. One with other bonds can be lower.", "The lone interstitial: In HSE06's charge +1 it brings the new bonds Si75–F237 and Si84–F237. In HSE06's charge −1 it brings the new bond Si82–F237.", "Bare: At a level outside the gap of Si, one of the two charges would in time give its carrier to those bands. It stays at the defect here, since this thin cell's gap is wider or its own atoms hold it.", "With the passivant: No other charge was run, as no form had an orbital at the defect that could take one in that range. This cell can't show a shallow level."], "conventions": "Edges, levels and orbitals count from each functional's own valence edge of Si, where that layer comes nearest to the bare defect, though a lone interstitial inside that layer counts from the edge at its own place. A built-in field makes that edge vary with depth, which moves any energy that changes the charge. A binding energy is what it takes to remove the passivant, and a reaction energy is negative where passivation gives energy off. An energy at an edge or at mid-gap has the Fermi level there in Si, and each defect in its lowest held charge. Atoms keep their numbers in the clean stack, added ones follow those, and z runs across the layers. Each near atom is at its periodic image nearest the defect, so a bond may cross the cell's edge. An IAO charge is an atom's charge in our DFT code's intrinsic atomic orbitals.", "band_edges_eV": {"HSE06": {"Si": {"valence": 0.0, "conduction": 1.13}, "amorphous Si₄O₅N₂": {"valence": -2.21, "conduction": 3.79}}, "HISS": {"Si": {"valence": 0.0, "conduction": 1.41}, "amorphous Si₄O₅N₂": {"valence": -2.54, "conduction": 4.32}}, "TASK": {"Si": {"valence": 0.0, "conduction": 1.0}, "amorphous Si₄O₅N₂": {"valence": -2.13, "conduction": 4.49}}, "r²SCAN": {"Si": {"valence": 0.0, "conduction": 0.76}, "amorphous Si₄O₅N₂": {"valence": -1.8, "conduction": 3.23}}, "G₀W₀ from HSE06, in the bulk crystal, on HSE06's scale, with no like correction to the defect's levels": {"known_error": "G₀W₀'s edges aren't shown to be better than the hybrids'. It has no vertex terms or vibrations, its gap of Si is 1.41 eV, or 26% over the 1.12 measured at room temperature, and a start from r²SCAN made seven crystals' gaps 6 to 15% narrower.", "Si": {"valence": -0.55, "conduction": 0.86}}}, "binding_energy_eV": {"against a free F atom": {"with both in charge 0": {"HSE06": 5.31, "HISS": 5.43, "r²SCAN": 5.49}, "at the valence edge": {"HSE06": 5.18, "HISS": 5.21, "r²SCAN": 5.49}, "at mid-gap": {"HSE06": 5.31, "HISS": 5.43, "r²SCAN": 5.49}, "at the conduction edge": {"HSE06": 5.31, "HISS": 5.43, "r²SCAN": 5.49}}, "against interstitial F, as found at one place 5.3 Å into the Si": {"at the valence edge, where HSE06 gives that the charge +1": {"HSE06": 1.79, "r²SCAN": 2.12}, "at mid-gap, where HSE06 gives that the charge +1": {"HSE06": 2.48, "r²SCAN": 2.5}, "at the conduction edge, where HSE06 gives that the charge −1": {"HSE06": 2.62, "r²SCAN": 2.69}}}, "reaction_energy_at_mid-gap_eV": {"exchanging atoms with F₂ molecules": {"HSE06": -4.53, "HISS": -4.79, "r²SCAN": -4.63}, "from HF, giving off 1/2 H₂": {"HSE06": -1.63, "HISS": -1.74, "r²SCAN": -1.81}}, "effect on the gap of Si": {"bare, it has a deep level in the gap; with the passivant, it is neutral across the gap": ["HSE06", "HISS"], "bare, it is neutral across the gap; with the passivant, it is neutral across the gap": ["r²SCAN"]}, "lowest_held_charges_as_the_Fermi_level_rises_through_that_gap": {"bare": {"HSE06": ["+1", "0"], "HISS": ["+1", "0"], "TASK": ["0", "−1"], "r²SCAN": ["0"]}, "passivated": {"HSE06": ["0"], "HISS": ["0"], "r²SCAN": ["0"]}}, "charge_transition_levels_eV": {"bare": {"+1/0": {"HSE06": 0.13, "HISS": 0.22, "TASK": -0.18, "r²SCAN": -0.15}, "0/−1": {"HSE06": 1.13, "HISS": 1.47, "TASK": 0.98, "r²SCAN": 0.88}}, "passivated": "No deep level was found."}, "agreement_of_the_functionals": {"spread_of_the_binding_energy_at_mid-gap": "0.18 eV, or 3% of HSE06's binding energy", "all_give_the_reaction_with_the_elements_one_sign": true, "all_give_one_effect_on_the_gap": false}, "bare_at_mid-gap_in_HSE06": [{"charge": "0", "net_spin_moment_mu_B": 1, "atoms": [{"atom": "Si2", "bonds_angstrom": {"Si10": 2.317, "Si11": 2.323, "Si3": 2.325}, "bond_angles_degrees": [105.4, 107.0, 115.4], "iao_charge": -0.07, "iao_charge_in_the_clean_stack": 0.04}], "largest_move_of_a_host_atom_angstrom": {"within 5 Å": 0.08, "beyond": 0.15}, "hirshfeld_spins": {"Si2": 0.56}, "hyperfine_couplings_MHz": [{"atom": "Si2", "isotope": "Si-29", "isotropic": -356.7, "principal_values": [-499.3, -286.6, -284.4]}, {"atom": "Si23", "isotope": "Si-29", "isotropic": -32.0, "principal_values": [-38.1, -30.1, -27.7]}, {"atom": "Si22", "isotope": "Si-29", "isotropic": -23.8, "principal_values": [-32.9, -19.4, -19.0]}, {"atom": "Si3", "isotope": "Si-29", "isotropic": -20.6, "principal_values": [-28.6, -17.8, -15.4]}], "localised_orbitals": [{"eV": -0.15, "spin": "up", "filling": 1.0, "share_on_the_near_atoms": 0.67, "largest_shares": {"Si2": 0.33, "Si10": 0.06, "Si11": 0.05}}], "included_correction_for_periodic_images_eV": 0.0}], "passivated_in_HSE06": [{"charge": "0", "net_spin_moment_mu_B": 0, "atoms": [{"atom": "F237", "bonds_angstrom": {"Si2": 1.605}, "iao_charge": -0.53}, {"atom": "Si2", "bonds_angstrom": {"F237": 1.605, "Si10": 2.318, "Si11": 2.341, "Si3": 2.341}, "bond_angles_degrees": [99.4, 105.8, 105.8, 110.3, 116.0, 118.2], "iao_charge": 0.54, "iao_charge_in_the_clean_stack": 0.04}], "new_bonds_angstrom": {"Si2–F237": 1.6}, "largest_move_of_a_host_atom_angstrom": {"within 5 Å": 0.13, "beyond": 0.21}, "included_correction_for_periodic_images_eV": 0.0, "near_atoms_angstrom": {"F237": [-0.27, 0.18, -0.73], "Si2": [0.27, -0.18, 0.73], "Si3": [2.57, -0.25, 0.29], "Si10": [-0.24, 1.66, 2.06], "O233": [-2.7, -0.53, -0.25], "Si11": [-0.27, -2.27, 1.63], "O232": [2.84, 0.62, -1.02], "O208": [0.27, -0.22, -3.19], "Si172": [-2.59, -0.76, -1.86], "N133": [-1.51, -2.03, -2.28], "O214": [-2.19, 0.64, -2.57], "O121": [3.13, -1.76, 0.21], "Si4": [-0.21, 3.55, 0.74], "O195": [1.43, 2.07, -2.63], "Si159": [-0.18, -1.75, -3.35], "O120": [3.57, 0.29, 1.45], "Si166": [0.68, 1.23, -3.77], "Si23": [1.6, -2.22, 3.11], "Si22": [1.67, 1.78, 3.36]}}], "run_times": ["r²SCAN relaxation in our DFT code, 34 runs (235 to 237 atoms): 60 to 428 s each on 16 vCPUs (AMD EPYC, AMD EPYC 9755, Intel Xeon, Intel Xeon 6975P-C).", "search of the defect's forms with the learned potential PET-MAD, 5 runs (235 to 237 atoms): 201 to 267 s each on 16 vCPUs (AMD EPYC, Intel Xeon).", "r²SCAN single point with a search for lower states in our DFT code, 8 runs (235 to 237 atoms): 84 to 332 s each on 16 vCPUs (AMD EPYC, AMD EPYC 9755, Intel Xeon).", "r²SCAN rough single points on the proposed forms in our DFT code, 11 runs (235 to 237 atoms): 30 to 381 s each on 16 vCPUs (AMD EPYC, AMD EPYC 9755, AMD EPYC 9R45, Intel Xeon, Intel Xeon 6975P-C).", "HSE06 relaxation in our DFT code, 10 runs (235 to 237 atoms): 197 to 3,247 s each on 16 vCPUs (AMD EPYC, AMD EPYC 9755, Intel Xeon).", "HSE06 single point with a search for lower states in our DFT code, 4 runs (235 to 236 atoms): 29 to 35 s each on one H200.", "HISS single point with a search for lower states in our DFT code, 4 runs (235 to 236 atoms): 45 to 52 s each on one H200.", "TASK single point with a search for lower states in our DFT code, 4 runs (235 to 236 atoms): 90 to 151 s each on 16 vCPUs (AMD EPYC).", "relaxations with a learned potential, and not DFT, 8 runs (236 to 237 atoms): 4 to 10 s each on one shared H100.", "HSE06 single point with a search for lower states in our DFT code, 4 runs (236 to 237 atoms): 646 to 1,071 s each on 32 vCPUs (Intel Xeon).", "HISS single point with a search for lower states in our DFT code (236 atoms): 849 s on 32 vCPUs (Intel Xeon)."]}